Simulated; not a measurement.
{"formula": "Cd2Si2AsP3", "space_group": "C2", "property": "large polarons", "method": {"name": "r²SCAN, by Fröhlich's model and Feynman's solution of it, from the band masses, the Born charges and the vibrations at Γ", "program": "dft", "known_error": "In our tests on six simple semiconductors and halides, the electrons' coupling lay within 20% of the value that follows from measurements in five (listed by Devreese, arXiv:cond-mat/0004497) and was half of it in CuCl (whose measured phonon we took from memory), and holes, edges of d or f bands and compounds of Pb, Bi or Po weren't tested."}, "notes": ["Spin–orbit coupling is left out. Where an edge is made of the levels of As, other than s levels, it can change that carrier's mass severalfold, and the other values change with the mass.", "Masses are in electron masses, at the polar phonons' energy from each band edge, and α is the Fröhlich coupling. The model leaves out short-range forces, which can trap a carrier whatever its α.", "The remaining notes are on the crystal's structure and ground state.", "The gap in r²SCAN is typically 20 to 30% too narrow, by our tests."], "structure": {"cell": {"a": 12.007, "b": 5.73, "c": 5.77, "beta": 118.15}, "sites": [["Cd", "4c", 0.1289, 0, 0.8714], ["Si", "4c", 0.1271, 0.487, 0.3822], ["As", "2a", 0, 0.7015, 0], ["P", "2b", 0, 0.2859, 0.5], ["P", "4c", 0.2497, 0.2394, 0.2969]], "relaxed_in": "r²SCAN", "starting_structure": "a calculated one from the Open Quantum Materials Database"}, "values": {"electron_frohlich_coupling": 0.238, "electron_polaron_binding_meV": 8.9, "electron_polaron_mass_m_e": 0.37, "hole_frohlich_coupling": 0.228, "hole_polaron_binding_meV": 8.5, "hole_polaron_mass_m_e": 0.34, "mean_longitudinal_polar_phonon_meV": 37}, "ground_state": {"method": "r²SCAN", "program": "dft", "energy_above_hull_meV_per_atom": 3, "magnetic_order": "none"}, "notes_on_the_results": {"notes": ["ε∞ is 10.02 and ε₀ is 12.6, and 1/ε∞ − 1/ε₀, as a mean over directions, is 0.0201. The longitudinal polar modes that screen most lie between 17 and 61 meV. One mean stands for them only roughly.", "Electrons, at Γ: the conductivity mass is 0.36, and α uses ⟨√m⟩² = 0.36. Summed over the polar modes, α is 0.24, and with a mean phonon of 37 meV the length √(ħ/2mω) is 16.8 Å. The polaron is bound by 8.9 meV, and its mass is 0.37.", "Holes, at Γ: the conductivity mass is 0.33, and α uses ⟨√m⟩² = 0.32. Summed over the polar modes, α is 0.23, and with a mean phonon of 37 meV the length √(ħ/2mω) is 17.8 Å. The polaron is bound by 8.5 meV, and its mass is 0.34. With the band's anisotropy, the coupling adds to the polaron's mass, to first order, as α = 0.26 would in a round band. By direction and band, the masses run from about 0.14 to 0.64 or more, so one mass stands for them only roughly.", "Each band within 0.12 eV of an edge is calculated out to 0.4 Å⁻¹ from it, and interpolated smoothly between the calculated directions. The conductivity mass is from the carriers' mean squared speed in those bands, by Boltzmann's weights. Their kT is set to two fifths of the phonons' energy, so that a parabolic band's current would be carried at that energy.", "For the coupling and the range of masses, a band is taken as a parabola in each direction, which understates α and the polaron's mass where it flattens further out. Where it doesn't reach the phonons' energy, the parabola is fitted where it comes nearest to that, and is rough. In the coupling, a split-off band counts by its Boltzmann factor at 300 K, or is left out if it's over 0.04 eV away and flat in some direction. A polaron's mass is the conductivity mass times the factor that Feynman's whole solution gives for the ellipsoid that best fits its band."]}, "run_times": {"this_property": ["r²SCAN DFPT Γ-point phonons, permittivity and Born charges with their ground state (8 atoms, 96 k-points, 768-point k-mesh for the field's response in a reduced basis): 12 min on 16 vCPUs (Intel Xeon).", "r²SCAN single point with band energies, 4 runs (8 atoms, 60 k-points): from 6 s (bands at 10 k-points) to 16 s (bands at 105 k-points) on 4 vCPUs (AMD EPYC), summing to 36 s.", "Together these used 3.3 vCPU-hours."]}}